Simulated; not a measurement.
{"formula": "Hf2ZrN", "space_group": "Cmmm", "property": "electric field gradients and quadrupole couplings", "method": {"name": "r²SCAN", "program": "dft", "known_error": "In our tests on 74 crystals, 83 quadrupole couplings of various elements lay typically 10% from the measured ones, and within 25% four times in five, though small ones can be far off."}, "notes": ["The gradients are for atoms at rest. Vzz is the tensor's principal value of largest size. A coupling is the size of eQVzz/h, for the isotope's tabulated quadrupole moment Q (Stone, IAEA, INDC(NDS)-0833, 2021).", "Spin–orbit coupling is left out, which can move the gradients at and beside Hf. In our tests it moved some heavy elements' by next to nothing, and Bi's in Bi₂Se₃ by over half."], "caution": "Some of these results are doubtful; see the notes after them.", "values": {"sites": {"Hf": {"Vzz_1e21_V_per_m2": 29.4, "asymmetry": 0.26, "isotope": "177Hf", "quadrupole_coupling_size_MHz": 2397, "highest_NQR_line_MHz": 510}, "Zr": {"Vzz_1e21_V_per_m2": -4.42, "asymmetry": 0.08, "isotope": "91Zr", "quadrupole_coupling_size_MHz": 18.8, "highest_NQR_line_MHz": 5.63}, "N": {"Vzz_1e21_V_per_m2": 2.15, "asymmetry": 0.23, "Vzz_axis": "along a (towards a neighbouring Zr)", "isotope": "14N", "quadrupole_coupling_size_MHz": 1.06, "highest_NQR_line_MHz": 0.858}}}, "structure": {"cell": {"a": 4.859, "b": 9.08, "c": 3.2}, "sites": [["Hf", "4i", 0, 0.1615, 0], ["Zr", "2c", 0.5, 0, 0.5], ["N", "2d", 0, 0, 0.5]], "relaxed_in": "r²SCAN", "starting_structure": "a calculated one, made by putting other elements into a structure from the Materials Project or the Crystallography Open Database and relaxing it with the learned potential PET-OMat"}, "ground_state": {"method": "r²SCAN", "program": "dft", "energy_above_hull_meV_per_atom": 6, "magnetic_order": "none"}, "notes_on_the_results": {"notes": ["By Löwdin's projections, N's p orbital along the axis of Vzz holds 1.37 electrons, and the two across it 1.42 each on average. These counts move charge from anions to cations, so they compare only between sites with like neighbours, and to about 0.03 electron. In our tests an imbalance of under 0.2 electron followed the gradient poorly.", "At Hf and Zr, a coarser mesh of k-points may change the gradient by up to a quarter, or by 0.04 × 10²¹ V/m² where it is small."]}, "run_times": {"this_property": ["r²SCAN single point with electric field gradients, 2 runs (4 atoms): 14 s (5,616 k-points) and 31 s (14,592 k-points) on 16 vCPUs (AMD EPYC).", "r²SCAN single point (4 atoms, 3,000 k-points): 27 s on 4 vCPUs (AMD EPYC).", "Together these used 14 vCPU-minutes."]}}